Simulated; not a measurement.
{"formula": "Sr2Rh4SbAs3", "space_group": "P-4m2", "property": "relaxed structure and formation energy", "method": {"name": "r²SCAN", "program": "dft", "known_error": "On compounds other than oxides and halides in our tests, it missed measured formation enthalpies by 0.06 eV per atom and volumes by 1.6% on average. Its competing phases and elements may have used any of our builds. Put on one zero, their energies agreed within 0.13 meV per atom in nine of ten, but about one magnetic run in fifty ended in another state."}, "notes": ["A learned potential took the relaxation's first steps, and DFT finished it. No distortion of lower symmetry was looked for, except any that an order of spins or orbitals brings, so the crystal may be unstable against one.", "The values with spin–orbit coupling rest on a further run, with no atom moved and the spins started along c. All the others leave it out.", "The hull is built from a list of measured and predicted phases of these elements, in the same method. Most of those were relaxed by a learned potential and then loosely by DFT, which in a few left the potential's cell as it was.", "In our tests the cohesive energies of 22 transition metals missed by 0.4 eV per atom on average, and a compound carries its elements' errors in proportion.", "The states at the Fermi level are averaged over about 0.1 eV.", "A label such as Rh1 counts that element's sites, in the structure's order.", "Our list of phases has no other structure of this formula, so none was compared.", "The magnetic orders were compared without spin–orbit coupling, which is strong on Rh, and can change which is lowest."], "caution": "Some of these results are doubtful; see the notes after them.", "structure": {"cell": {"a": 4.381, "c": 10.196}, "sites": [["Sr", "2g", 0, 0.5, 0.2464], ["Rh", "1a", 0, 0, 0], ["Rh", "1b", 0.5, 0.5, 0], ["Rh", "2g", 0, 0.5, 0.6317], ["Sb", "1c", 0.5, 0.5, 0.5], ["As", "1d", 0, 0, 0.5], ["As", "2g", 0, 0.5, 0.8753]], "relaxed_in": "r²SCAN", "before_relaxation": {"source": "a calculated one from the Alexandria database", "space_group": "P-4m2", "cell": {"a": 4.373, "c": 10.435}, "sites": [["Sr", "2g", 0, 0.5, 0.2467], ["Rh", "1a", 0, 0, 0], ["Rh", "1b", 0.5, 0.5, 0], ["Rh", "2g", 0, 0.5, 0.6347], ["Sb", "1c", 0.5, 0.5, 0.5], ["As", "1d", 0, 0, 0.5], ["As", "2g", 0, 0.5, 0.8731]]}}, "values": {"formation_energy_eV_per_atom": -0.794, "energy_above_hull_meV_per_atom": 70, "cohesive_energy_eV_per_atom": 4.44, "band_gap_eV": 0.0, "states_at_fermi_level_per_eV_per_atom": 0.52, "unenhanced_sommerfeld_coefficient_mJ_per_K2_per_mol_of_atoms": 1.22, "density_g_per_cm3": 7.92, "volume_Å3_per_atom": 19.57, "magnetic_order": "ferromagnetic", "kind_of_order_is_decided_in_this_method": false, "net_moment_μB_per_formula_unit": 0.68, "formation_energy_with_spin_orbit_eV_per_atom": -0.791, "band_gap_with_spin_orbit_eV": 0.0, "states_at_fermi_level_with_spin_orbit_per_eV_per_atom": 0.53, "dimensions_of_bonding": 3, "is_polar": false, "nearest_neighbours_Å": {"Rh–As": 2.48, "Rh–Sb": 2.57, "Sr–Rh": 3.33}, "neighbours": {"Sr": "8 Rh (4 at 3.33 and 4 at 3.34 Å), 6 As (4 at 3.34 and 2 at 3.39 Å) and 2 Sb at 3.39 Å [1 more As at 3.78 Å]", "Rh1 and Rh2": "4 As at 2.53 Å, 4 Rh at 3.10 Å and 4 Sr at 3.33 Å [RhAs₄ tetrahedron, angles 105 to 120°]", "Rh3": "3 As (1 at 2.48 and 2 at 2.57 Å), 2 Sb at 2.57 Å and 4 Sr at 3.34 Å", "Sb": "4 Rh at 2.57 Å, 4 As at 3.10 Å and 4 Sr at 3.39 Å", "As1": "4 Rh at 2.57 Å, 4 Sb at 3.10 Å and 4 Sr at 3.39 Å", "As2": "5 Rh (1 at 2.48 and 4 at 2.53 Å) and 4 Sr at 3.34 Å"}, "lowest_mixture_of_other_formulas": [{"formula": "SrRh2As2", "space_group": "I4/mmm", "share_of_atoms": 0.75, "formation_energy_eV_per_atom": -0.89, "structure_is_from": "the Materials Project"}, {"formula": "SrRh2Sb2", "space_group": "P4/nmm", "share_of_atoms": 0.25, "formation_energy_eV_per_atom": -0.785, "structure_is_from": "OQMD"}], "energy_above_that_mixture_meV_per_atom": 70}, "notes_on_the_results": {"notes": ["Another state ties with parallel spins, which are shown by convention.", "Through its 6 As, Sr shares faces with 2 Sr, edges with 2 Sr, 9 Rh and 2 Sb, and corners with 8 Sr (Sr–As–Sr 126 to 136°), 10 Rh and 4 Sb. Through their 4 As, Rh1 and Rh2 each share edges with 4 Sr and 4 Rh, and corners with 8 Sr and 8 Rh (Rh–As–Rh 120°). Through its 3 As, Rh3 shares edges with 5 Sr and 2 Sb, and corners with 2 Sr, 10 Rh (Rh–As–Rh 106 to 120°) and 4 Sb. Through its 4 As, Sb shares edges with 4 Sr, 4 Rh and 4 Sb, and corners with 8 Sr, 8 Rh and 4 Sb (Sb–As–Sb 180°).", "The formation energy is relative to fcc Sr (ferromagnetic in r²SCAN, unlike the real metal; the moments lower that metal by about 8 meV per Sr atom), fcc Rh, rhombohedral Sb and black As (not its usual form).", "The magnetic order is undecided, since the lowest states are too close to rank with confidence. DFT often gives a metal weak moments that the real one lacks, so this one's may not be real."]}, "run_times": {"relaxation_and_ground_state": ["The learned potential PET-MAD, first guess at the structure, which DFT may not use (10 atoms): 11 s on 4 vCPUs (AMD EPYC).", "r²SCAN single point, 7 runs (10 atoms): from 13 s (192 k-points, light settings) to 49 s (432 k-points, spin-polarised) on 4 vCPUs (AMD EPYC), summing to 3.0 min.", "r²SCAN single point, 7 runs (spin-polarised): from 18 s (10 atoms, 512 k-points) to 70 s (40 atoms, 48 k-points, light settings) on 16 vCPUs (AMD EPYC), summing to 4.3 min.", "r²SCAN relaxation (10 atoms, 196 k-points, spin-polarised, 5 steps): 14 s on 16 vCPUs (AMD EPYC).", "r²SCAN single point (10 atoms, 192 k-points, spin-polarised, light settings): 1.8 min on 4 vCPUs (AMD EPYC).", "r²SCAN single point, 3 runs (20 atoms, spin-polarised, light settings): from 2.1 min to 3.7 min (both of those: 96 k-points) on 16 vCPUs (AMD EPYC), summing to 8.0 min.", "r²SCAN single point with band energies (10 atoms, 512 k-points, bands at 115 k-points, spin-polarised): 30 s on 16 vCPUs (AMD EPYC).", "r²SCAN single point with density of states (10 atoms, 147 k-points, 1,176-point k-mesh for the density of states, spin-polarised): 15 s on 16 vCPUs (AMD EPYC).", "r²SCAN+SOC single point with density of states (10 atoms, 147 k-points, 1,176-point k-mesh for the density of states): 64 s on 16 vCPUs (AMD EPYC).", "Together these used 4.2 vCPU-hours."]}}